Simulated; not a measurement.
{"formula": "K2Cd2Ge2O7", "space_group": "P-31m", "property": "relaxed structure and formation energy", "method": {"name": "r²SCAN", "program": "dft", "known_error": "On oxides and halides in our tests, it missed measured formation enthalpies by 0.07 eV per atom and volumes by 1% on average. Its competing phases and elements may have used any of our builds. Put on one zero, their energies agreed within 0.13 meV per atom in nine of ten, but about one magnetic run in fifty ended in another state."}, "notes": ["A learned potential took the relaxation's first steps, and DFT finished it. No distortion of lower symmetry was looked for, except any that an order of spins or orbitals brings, so the crystal may be unstable against one.", "The hull is built from a list of measured and predicted phases of these elements, in the same method. Most of those were relaxed by a learned potential and then loosely by DFT, which in a few left the potential's cell as it was.", "A label such as O1 counts that element's sites, in the structure's order.", "The formation energy is relative to bcc K, hcp Cd, diamond Ge and O₂ molecules.", "Our list of phases has no other structure of this formula, so none was compared.", "The gap in r²SCAN is typically 20 to 30% too narrow, by our tests."], "values": {"formation_energy_eV_per_atom": -1.746, "energy_above_hull_meV_per_atom": 0, "cohesive_energy_eV_per_atom": 4.17, "band_gap_eV": 2.62, "gap_is_direct": false, "least_direct_gap_eV": 2.89, "density_g_per_cm3": 5.1, "volume_Å3_per_atom": 14.02, "magnetic_order": "none", "dimensions_of_bonding": 3, "is_polar": false, "nearest_neighbours_Å": {"Ge–O": 1.75, "Cd–O": 2.32, "K–O": 2.86}, "neighbours": {"K": "9 O (6 at 2.86 and 3 at 3.16 Å) and 3 K at 3.16 Å", "Cd": "6 O at 2.32 Å [CdO₆ octahedron, angles 88 to 94°]", "Ge": "4 O (3 at 1.75 and 1 at 1.79 Å) [GeO₄, with angles of 102 and 116°]", "O1": "2 Ge at 1.79 Å (180° apart) and 6 K at 3.16 Å", "O2": "1 Ge at 1.75 Å, 2 Cd at 2.32 Å and 2 K at 2.86 Å"}, "shortest_distances_of_other_pairs_Å": {"Cd–Cd": 3.16, "Ge–Ge": 3.45, "K–Cd": 3.52, "Cd–Ge": 3.6, "K–Ge": 3.63}, "lowest_mixture_of_other_formulas": [{"formula": "Cd2GeO4", "space_group": "Pnma", "share_of_atoms": 0.538, "formation_energy_eV_per_atom": -1.568, "structure_is_from": "the Materials Project"}, {"formula": "K2GeO3", "space_group": "Cmce", "share_of_atoms": 0.462, "formation_energy_eV_per_atom": -1.932, "structure_is_by_analogy": true}], "energy_above_that_mixture_meV_per_atom": -10}, "structure": {"cell": {"a": 5.472, "c": 7.031}, "sites": [["K", "2c", "1/3", "2/3", 0], ["Cd", "2d", "1/3", "2/3", 0.5], ["Ge", "2e", 0, 0, 0.2546], ["O", "1a", 0, 0, 0], ["O", "6k", 0.3133, 0, 0.3066]], "relaxed_in": "r²SCAN", "before_relaxation": {"source": "a calculated one, made by putting other elements into a structure from the Materials Project or the Crystallography Open Database and relaxing it with the learned potential PET-OMat", "space_group": "P-31m", "cell": {"a": 5.566, "c": 7.11}, "sites": [["K", "2c", "1/3", "2/3", 0], ["Cd", "2d", "1/3", "2/3", 0.5], ["Ge", "2e", 0, 0, 0.2551], ["O", "1a", 0, 0, 0], ["O", "6k", 0.3127, 0, 0.306]]}}, "notes_on_the_results": {"notes": ["Through its 6 O, Cd shares edges with 3 Cd, and corners with 6 Ge. Through its 4 O, Ge shares corners with 6 Cd and 1 Ge (Ge–O–Ge 180°). That count leaves out K.", "No moments survive from a start with parallel spins.", "The band gap is indirect, from H to Γ. The least direct gap lies at Γ."]}, "run_times": {"relaxation_and_ground_state": ["The learned potential PET-MAD, first guess at the structure, which DFT may not use (13 atoms): 11 s on 4 vCPUs (AMD EPYC).", "r²SCAN single point, 2 runs (13 atoms): 15 s (81 k-points, spin-polarised) and 15 s (294 k-points) on 4 vCPUs (Intel Xeon).", "r²SCAN relaxation (13 atoms, 81 k-points, 4 steps): 15 s on 4 vCPUs (Intel Xeon).", "r²SCAN single point with band energies, 4 runs (13 atoms, 81 k-points): from 11 s (bands at 12 k-points) to 19 s (bands at 55 k-points) on 4 vCPUs (Intel Xeon), summing to 57 s.", "Together these used 7.5 vCPU-minutes."]}}